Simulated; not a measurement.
{"formula": "CuGaTeS", "space_group": "Cc", "property": "surface energy and band edges", "of": {"face": "(1 1 -1)", "terminations": ["S, with Ga at 0.47 Å beneath it as cut", "Cu, with S at 0.64 Å and Cu at 0.99 Å beneath it as cut"]}, "method": {"name": "r²SCAN on a slab", "program": "dft"}, "notes": ["The cut breaks 5.6 Cu–S (2.29 to 2.30 Å), 2.8 Cu–Te (2.59 Å) and 2.8 Ga–S (2.33 Å) bonds per nm², for the two new faces together.", "The slab's two sides differ, so its energy and stress are their means, and any pair of numbers is in the order of the terminations.", "The slab is bare and stoichiometric. A learned potential (PET-OMat) chose its cut.", "The values leave out spin–orbit coupling.", "The remaining notes are on the crystal's structure and ground state.", "r²SCAN puts Cu's and Ag's filled d levels too high, so such a compound's gap is typically 0.6 to 1.1 eV too narrow, and can close."], "caution": "Some of these results are doubtful; see the notes after them.", "structure": {"cell": {"a": 8.021, "b": 8.025, "c": 6.854, "beta": 124.91}, "sites": [["Cu", "4a", 0, 0.1517, 0], ["Ga", "4a", 0.0433, 0.3916, 0.4996], ["Te", "4a", 0.1456, 0.1189, 0.7502], ["S", "4a", 0.1524, 0.3752, 0.2495]], "relaxed_in": "r²SCAN", "starting_structure": "a calculated one from the Open Quantum Materials Database", "slab": {"atoms": 32, "thickness_A": 20.2, "surface_cell": {"a": 5.67, "b": 6.91, "gamma": 113.7}}}, "values": {"mean_surface_energy_J_per_m2": null, "ionisation_energy_eV": null, "electron_affinity_eV": null}, "ground_state": {"method": "r²SCAN", "program": "dft", "energy_above_hull_meV_per_atom": 40, "magnetic_order": "none"}, "notes_on_the_results": {"notes": ["As cut, the slab has an electric field inside, from a polar cut or from charge that passes between its sides, and it wasn't relaxed. Another termination of this face needn't have one. Such a field tilts a slab's levels, and makes its energy depend on its thickness. So its figures are unreliable, and none is given as a value."], "on_the_method": {"known_error": "None applies, since it gives no value."}}, "run_times": {"this_property": ["The learned potential PET-OMat, first guess at the structure, which DFT may not use (8 atoms): 10 s on 4 vCPUs (Intel Xeon).", "The learned potential PET-OMat, screening and relaxations of candidate slabs, 3 runs (at most 128 atoms): from 64 s (1 face) to 2.9 min (13 faces) on 16 vCPUs, summing to 5.3 min.", "r²SCAN relaxation in a fixed cell, 2 runs (16 k-points, cell with vacuum, 5 steps): 42 s (24 atoms) and 78 s (40 atoms) on 16 vCPUs (AMD EPYC).", "r²SCAN relaxation in a fixed cell (24 atoms, 16 k-points, cell with vacuum, 5 steps): 4 s on one H100 GPU.", "r²SCAN single point (24 atoms, 25 k-points, cell with vacuum): 53 s on 16 vCPUs (AMD EPYC).", "r²SCAN single point, 8 runs: from 24 s (8 atoms, 175 k-points) to 2.9 min (32 atoms, 25 k-points, cell with vacuum) on 4 vCPUs, summing to 11 min.", "r²SCAN single point with band energies (40 atoms, 25 k-points, bands at 20 k-points, cell with vacuum): 96 s on 16 vCPUs (AMD EPYC).", "r²SCAN single point with band energies (8 atoms, 5×5×5 k-mesh, bands at 1 k-point): 17 s on 4 vCPUs (Intel Xeon 6975P-C).", "HSE06 single point with band energies (8 atoms, 80 k-points, bands at 4 k-points): 49 s on 16 vCPUs (AMD EPYC).", "r²SCAN single point with band energies (8 atoms, 80 k-points, bands at 1 k-point): 12 s on 4 vCPUs (AMD EPYC).", "r²SCAN single point with band energies, 3 runs (25 k-points, cell with vacuum): from 58 s (32 atoms, bands at 29 k-points) to 76 s (40 atoms, bands at 20 k-points) on 16 vCPUs (AMD EPYC), summing to 3.2 min.", "r²SCAN single point, 4 runs (24 atoms, 9 k-points, cell with vacuum): 21 to 29 s each on 4 vCPUs (AMD EPYC), summing to 1.7 min.", "r²SCAN single point, 5 runs (25 k-points, cell with vacuum): from 20 s (24 atoms) to 45 s (40 atoms) on 16 vCPUs (AMD EPYC), summing to 2.6 min.", "HSE06 single point, 4 runs (24 atoms, 9 k-points, cell with vacuum): 56 to 91 s each on 16 vCPUs (AMD EPYC), summing to 4.7 min.", "r²SCAN relaxation in a fixed cell, 5 runs (16 k-points, cell with vacuum): from 31 s (24 atoms, 5 steps) to 52 s (32 atoms, 6 steps) on 16 vCPUs (AMD EPYC), summing to 3.5 min.", "Together these used 7.4 vCPU-hours and 4 s of an H100.", "These runs were for 5 cuts of its faces together."]}}